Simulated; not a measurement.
{"formula": "Li6O(PO4)Br", "space_group": "F-43m", "property": "electric field gradients and quadrupole couplings", "method": {"name": "r²SCAN", "program": "dft", "known_error": "In our tests on 74 crystals, 83 quadrupole couplings of various elements lay typically 10% from the measured ones, and within 25% four times in five, though small ones can be far off."}, "notes": ["The gradients are for atoms at rest. Vzz is the tensor's principal value of largest size. A coupling is the size of eQVzz/h, for the isotope's tabulated quadrupole moment Q (Stone, IAEA, INDC(NDS)-0833, 2021). A site's number counts its element's sites in the structure's order.", "The remaining notes are on the crystal's structure and ground state.", "The gap in r²SCAN is typically 20 to 30% too narrow, by our tests."], "values": {"sites": {"Li": {"Vzz_1e21_V_per_m2": 0.3, "asymmetry": 0.79, "Vzz_axis": "along ⟨110⟩", "isotope": "7Li", "quadrupole_coupling_size_MHz": 0.288, "highest_NQR_line_MHz": 0.158}, "P": {"Vzz_1e21_V_per_m2": 0.0}, "O1": {"Vzz_1e21_V_per_m2": 0.0}, "O2": {"Vzz_1e21_V_per_m2": 8.37, "asymmetry": 0.0, "isotope": "17O", "quadrupole_coupling_size_MHz": 5.18, "highest_NQR_line_MHz": 1.55}, "Br": {"Vzz_1e21_V_per_m2": 0.0}}}, "structure": {"cell": {"a": 8.271}, "sites": [["Li", "24f", 0.2329, 0, 0], ["P", "4c", 0.25, 0.25, 0.25], ["O", "4a", 0, 0, 0], ["O", "16e", 0.3579, 0.3579, 0.3579], ["Br", "4d", 0.75, 0.75, 0.75]], "relaxed_in": "r²SCAN", "starting_structure": "a calculated one from the Materials Project"}, "ground_state": {"method": "r²SCAN", "program": "dft", "energy_above_hull_meV_per_atom": 0, "magnetic_order": "none"}, "run_times": {"this_property": ["r²SCAN single point with electric field gradients (13 atoms, 7×7×7 k-mesh): 4 s on 4 vCPUs (AMD EPYC)."]}}